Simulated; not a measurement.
{"formula": "TlGeICl2", "space_group": "Cm", "property": "band gap", "method": {"name": "HSE06, without phonons or spin–orbit coupling, but for the values that name the coupling", "program": "dft", "known_error": "In our tests on 150 semiconductors to which it gave 1 to 4 eV, HSE06 missed the measured gap by 0.3 eV on average, and was up to about 1 eV too narrow in ionic ones."}, "notes": ["The change that spin–orbit coupling makes to the gap is from HSE06 made self-consistent with it.", "If this is a halide perovskite, its gap with the coupling is far too narrow: in our tests by 0.5 eV with germanium, and in static cubic cells by 1.1 to 2.1 with tin and 1.5 with lead.", "Coordinates of k are in the reciprocal axes of the conventional cell."], "caution": "The crystal's structure or ground state is in some doubt; see the notes after the results.", "structure": {"cell": {"a": 7.579, "b": 7.351, "c": 5.969, "beta": 93.04}, "sites": [["Tl", "2a", 0, 0, 0], ["Ge", "2a", 0.5057, 0, 0.6282], ["I", "2a", 0.4775, 0, 0.1494], ["Cl", "4b", 0.2164, 0.263, 0.66]], "relaxed_in": "r²SCAN+rVV10", "starting_structure": "a calculated one, made by putting other elements into a structure from the Materials Project or the Crystallography Open Database and relaxing it with the learned potential PET-OMat"}, "values": {"band_gap_eV": 1.15, "gap_type": "direct", "valence_top_at": "zone-boundary point k = (1, 0, −0.5)", "conduction_bottom_at": "zone-boundary point k = (1, 0, −0.5)", "least_direct_gap_eV": 1.15, "band_gap_with_spin_orbit_eV": 1.12, "least_direct_gap_with_spin_orbit_eV": 1.12}, "ground_state": {"method": "r²SCAN+rVV10", "program": "dft", "energy_above_hull_meV_per_atom": 48, "band_gap_eV": 0.81, "band_gap_with_spin_orbit_eV": 0.79, "magnetic_order": "none"}, "notes_on_the_results": {"notes": ["The remaining notes are on the crystal's structure and ground state.", "The crystal's strongest bonds, judged by their lengths, formed layers before its relaxation, and now form a three-dimensional network."]}, "run_times": {"this_property": ["HSE06 single point with band energies, 2 runs (5 atoms): 7 s (30 k-points, bands at 1 k-point) and 27 s (108 k-points, bands at 2 k-points) on 16 vCPUs (Intel Xeon).", "HSE06+SOC single point with band energies (5 atoms, 30 k-points, bands at 1 k-point): 58 s on 16 vCPUs (Intel Xeon).", "Together these used 25 vCPU-minutes."]}}